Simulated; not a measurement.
{"formula": "C30H30N2O16Y2", "space_group": "P-1", "property": "electric field gradients and quadrupole couplings", "method": {"name": "r²SCAN+rVV10", "program": "dft", "known_error": "In our tests on 74 crystals, 83 quadrupole couplings of various elements lay typically 10% from the measured ones, and within 25% four times in five, though small ones can be far off."}, "notes": ["The gradients are for atoms at rest. Vzz is the tensor's principal value of largest size. A coupling is the size of eQVzz/h, for the isotope's tabulated quadrupole moment Q (Stone, IAEA, INDC(NDS)-0833, 2021). A site's number counts its element's sites in the structure's order.", "Our tests had no ²H, and no ¹⁴N in a molecule. Where water or a CH₃, NH₃ or NH₄ group turns, a measured coupling is an average, and can be far smaller.", "The remaining notes are on the crystal's structure and ground state.", "The gap in r²SCAN+rVV10 is typically 20 to 30% too narrow, by our tests."], "caution": "Some of these results are doubtful; see the notes after them.", "structure": {"cell": {"a": 8.499, "b": 10.203, "c": 10.746, "alpha": 61.94, "beta": 71.1, "gamma": 83.46}, "sites": [["N", "2i", 0.1219, 0.2252, 0.2925], ["H", "2i", 0.0883, 0.91, 0.5524], ["H", "2i", 0.0337, 0.7728, 0.5118], ["H", "2i", 0.0346, 0.3321, 0.8877], ["H", "2i", 0.0565, 0.1516, 0.1632], ["H", "2i", 0.0747, 0.4141, 0.6118], ["H", "2i", 0.1279, 0.7202, 0.6521], ["H", "2i", 0.1396, 0.1626, 0.7333], ["H", "2i", 0.1657, 0.0224, 0.2833], ["H", "2i", 0.2502, 0.6211, 0.9815], ["H", "2i", 0.2301, 0.4197, 0.6612], ["H", "2i", 0.2972, 0.9706, 0.8894], ["H", "2i", 0.2733, 0.1806, 0.1208], ["H", "2i", 0.3475, 0.3397, 0.175], ["H", "2i", 0.4688, 0.739, 0.6964], ["H", "2i", 0.5188, 0.9446, 0.7448], ["Y", "2i", 0.3688, 0.5653, 0.3411], ["C", "2i", 0.0415, 0.7962, 0.5986], ["C", "2i", 0.0173, 0.4063, 0.9364], ["C", "2i", 0.0791, 0.0911, 0.85], ["C", "2i", 0.0886, 0.892, 0.0862], ["C", "2i", 0.1405, 0.5691, 0.9894], ["C", "2i", 0.1576, 0.4744, 0.9258], ["C", "2i", 0.167, 0.9841, 0.9362], ["C", "2i", 0.1826, 0.7714, 0.1749], ["C", "2i", 0.1562, 0.14, 0.2105], ["C", "2i", 0.2323, 0.3249, 0.2652], ["C", "2i", 0.3258, 0.4449, 0.8473], ["C", "2i", 0.4478, 0.7637, 0.4409], ["C", "2i", 0.4844, 0.8533, 0.6107], ["C", "2i", 0.4757, 0.8852, 0.472], ["C", "2i", 0.5099, 0.9676, 0.6382], ["O", "2i", 0.1115, 0.6887, 0.3124], ["O", "2i", 0.1821, 0.4664, 0.5789], ["O", "2i", 0.2092, 0.398, 0.3348], ["O", "2i", 0.33, 0.7507, 0.1131], ["O", "2i", 0.3398, 0.3639, 0.7833], ["O", "2i", 0.3859, 0.7954, 0.3392], ["O", "2i", 0.4529, 0.502, 0.8423], ["O", "2i", 0.4845, 0.6313, 0.517]], "relaxed_in": "r²SCAN+rVV10", "starting_structure": "a measured one from the Crystallography Open Database"}, "values": {"sites": {"N": {"Vzz_1e21_V_per_m2": -7.27, "asymmetry": 0.11, "Vzz_axis": "at 89° to its shortest bond (to C)", "isotope": "14N", "quadrupole_coupling_size_MHz": 3.6, "highest_NQR_line_MHz": 2.8}, "H1": {"Vzz_1e21_V_per_m2": 2.78, "asymmetry": 0.07, "isotope": "2H", "quadrupole_coupling_size_MHz": 0.192, "highest_NQR_line_MHz": 0.148}, "H2": {"Vzz_1e21_V_per_m2": 2.68, "asymmetry": 0.07, "isotope": "2H", "quadrupole_coupling_size_MHz": 0.185, "highest_NQR_line_MHz": 0.142}, "H3": {"Vzz_1e21_V_per_m2": 2.91, "asymmetry": 0.05, "isotope": "2H", "quadrupole_coupling_size_MHz": 0.201, "highest_NQR_line_MHz": 0.153}, "H4": {"Vzz_1e21_V_per_m2": 2.73, "asymmetry": 0.07, "isotope": "2H", "quadrupole_coupling_size_MHz": 0.189, "highest_NQR_line_MHz": 0.145}, "H5": {"Vzz_1e21_V_per_m2": 3.32, "asymmetry": 0.14, "isotope": "2H", "quadrupole_coupling_size_MHz": 0.229, "highest_NQR_line_MHz": 0.18}, "H6": {"Vzz_1e21_V_per_m2": 2.74, "asymmetry": 0.08, "isotope": "2H", "quadrupole_coupling_size_MHz": 0.189, "highest_NQR_line_MHz": 0.146}, "H7": {"Vzz_1e21_V_per_m2": 2.85, "asymmetry": 0.04, "isotope": "2H", "quadrupole_coupling_size_MHz": 0.197, "highest_NQR_line_MHz": 0.15}, "H8": {"Vzz_1e21_V_per_m2": 2.68, "asymmetry": 0.08, "isotope": "2H", "quadrupole_coupling_size_MHz": 0.185, "highest_NQR_line_MHz": 0.142}, "H9": {"Vzz_1e21_V_per_m2": 2.78, "asymmetry": 0.03, "isotope": "2H", "quadrupole_coupling_size_MHz": 0.192, "highest_NQR_line_MHz": 0.146}, "H10": {"Vzz_1e21_V_per_m2": 3.23, "asymmetry": 0.14, "isotope": "2H", "quadrupole_coupling_size_MHz": 0.224, "highest_NQR_line_MHz": 0.175}, "H11": {"Vzz_1e21_V_per_m2": 2.92, "asymmetry": 0.04, "isotope": "2H", "quadrupole_coupling_size_MHz": 0.202, "highest_NQR_line_MHz": 0.154}, "H12": {"Vzz_1e21_V_per_m2": 2.74, "asymmetry": 0.07, "isotope": "2H", "quadrupole_coupling_size_MHz": 0.189, "highest_NQR_line_MHz": 0.145}, "H13": {"Vzz_1e21_V_per_m2": 2.53, "asymmetry": 0.06, "isotope": "2H", "quadrupole_coupling_size_MHz": 0.175, "highest_NQR_line_MHz": 0.134}, "H14": {"Vzz_1e21_V_per_m2": 2.73, "asymmetry": 0.05, "isotope": "2H", "quadrupole_coupling_size_MHz": 0.189, "highest_NQR_line_MHz": 0.144}, "H15": {"Vzz_1e21_V_per_m2": 2.86, "asymmetry": 0.04, "isotope": "2H", "quadrupole_coupling_size_MHz": 0.198, "highest_NQR_line_MHz": 0.15}, "Y": {"Vzz_1e21_V_per_m2": 3.87, "asymmetry": 0.67}, "C1": {"Vzz_1e21_V_per_m2": 3.39, "asymmetry": 0.24}, "C2": {"Vzz_1e21_V_per_m2": 3.4, "asymmetry": 0.08}, "C3": {"Vzz_1e21_V_per_m2": 3.25, "asymmetry": 0.09}, "C4": {"Vzz_1e21_V_per_m2": 2.67, "asymmetry": 0.42}, "C5": {"Vzz_1e21_V_per_m2": 3.44, "asymmetry": 0.09}, "C6": {"Vzz_1e21_V_per_m2": 2.68, "asymmetry": 0.43}, "C7": {"Vzz_1e21_V_per_m2": 3.44, "asymmetry": 0.08}, "C8": {"Vzz_1e21_V_per_m2": 3.71, "asymmetry": 0.33}, "C9": {"Vzz_1e21_V_per_m2": 3.36, "asymmetry": 0.01}, "C10": {"Vzz_1e21_V_per_m2": 3.54, "asymmetry": 0.6}, "C11": {"Vzz_1e21_V_per_m2": 3.79, "asymmetry": 0.36}, "C12": {"Vzz_1e21_V_per_m2": 3.72, "asymmetry": 0.43}, "C13": {"Vzz_1e21_V_per_m2": 3.43, "asymmetry": 0.13}, "C14": {"Vzz_1e21_V_per_m2": 2.68, "asymmetry": 0.43}, "C15": {"Vzz_1e21_V_per_m2": 3.25, "asymmetry": 0.1}, "O1": {"Vzz_1e21_V_per_m2": -11.0, "asymmetry": 0.79, "isotope": "17O", "quadrupole_coupling_size_MHz": 6.79, "highest_NQR_line_MHz": 1.86}, "O2": {"Vzz_1e21_V_per_m2": -13.3, "asymmetry": 0.75, "isotope": "17O", "quadrupole_coupling_size_MHz": 8.21, "highest_NQR_line_MHz": 2.26}, "O3": {"Vzz_1e21_V_per_m2": -13.1, "asymmetry": 0.63, "isotope": "17O", "quadrupole_coupling_size_MHz": 8.09, "highest_NQR_line_MHz": 2.28}, "O4": {"Vzz_1e21_V_per_m2": -11.5, "asymmetry": 0.55, "isotope": "17O", "quadrupole_coupling_size_MHz": 7.14, "highest_NQR_line_MHz": 2.03}, "O5": {"Vzz_1e21_V_per_m2": -10.8, "asymmetry": 0.79, "isotope": "17O", "quadrupole_coupling_size_MHz": 6.7, "highest_NQR_line_MHz": 1.83}, "O6": {"Vzz_1e21_V_per_m2": -11.8, "asymmetry": 0.51, "isotope": "17O", "quadrupole_coupling_size_MHz": 7.28, "highest_NQR_line_MHz": 2.09}, "O7": {"Vzz_1e21_V_per_m2": -11.8, "asymmetry": 0.52, "isotope": "17O", "quadrupole_coupling_size_MHz": 7.29, "highest_NQR_line_MHz": 2.09}, "O8": {"Vzz_1e21_V_per_m2": -11.2, "asymmetry": 0.93, "isotope": "17O", "quadrupole_coupling_size_MHz": 6.91, "highest_NQR_line_MHz": 1.85}}}, "ground_state": {"method": "r²SCAN+rVV10", "program": "dft", "energy_above_hull_meV_per_atom": 147, "magnetic_order": "none"}, "notes_on_the_results": {"notes": ["By Löwdin's projections, N's p orbital along the axis of Vzz holds 1.53 electrons, and the two across it 1.18 each on average. These counts move charge from anions to cations, so they compare only between sites with like neighbours, and to about 0.03 electron. In our tests such counts followed large changes of a gradient, but not always those of about 10%.", "Where the asymmetry is near 1, Vzz's sign and axis say little.", "The remaining notes are on the crystal's structure and ground state.", "Its volume ends 6% smaller than in the measured structure from which it began."]}, "run_times": {"this_property": ["r²SCAN+rVV10 single point with electric field gradients (80 atoms, 60 k-points): 37 s on 16 vCPUs (AMD EPYC).", "r²SCAN+rVV10 single point (80 atoms, 60 k-points): 69 s on 16 vCPUs (AMD EPYC).", "Together these used 28 vCPU-minutes."]}}